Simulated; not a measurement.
{"formula": "NdNi2As2", "space_group": "P4/nmm", "property": "optical response and colour of a metal", "method": {"name": "r²SCAN", "program": "our DFT code", "known_error": "In our tests on 21 metals, its reflectance near 633 nm missed the measured one by 4 percentage points in the median, but by 19 to 28 in copper, TiN and AuAl₂, and in an earlier test by 38 in VN."}, "notes": ["The spectrum is that of independent particles, without local fields or spin–orbit coupling. The free electrons' damping isn't calculated, but taken as 0.1 eV. The transitions between bands are smeared by 0.1 eV, and their lifetimes, which would smooth peaks and dips, are left out.", "A reflectance is a flat surface's at normal incidence, and the colour is that of its mirror reflection in daylight. They and ε are means over polarisations. The film is free-standing and has that mean ε, and the sunlight is AM1.5G. The sphere is far smaller than the wavelength, and a value for a range is a mean over photon energy.", "The 4f electrons of Nd are held in the core, so every transition from or to them is missing.", "The lowest plasmon is taken as the first energy at which ε₁ rises through zero with an ε₂ under 2, or under 5 if that zero is sharp. The strongest peak of energy loss can lie far higher. Over 8 eV ε₁ often grazes zero, so the plasmon can be many eV wide, and another zero could have counted. Its energy hasn't been tested against measurement.", "The remaining notes are on the crystal's structure and ground state.", "Nd is calculated as trivalent, with its 4f electrons held in the core, so their moment and levels are left out. Its PAW file is pslibrary's, regenerated with an added f projector that was set by agreement with VASP."], "caution": "The crystal's structure or ground state is in some doubt; see the notes after the results.", "structure": {"origin_choice": 2, "cell": {"a": 4.199, "c": 9.373}, "sites": [["Nd", "2c", 0.25, 0.25, 0.2475], ["Ni", "2a", 0.75, 0.25, 0], ["Ni", "2c", 0.25, 0.25, 0.617], ["As", "2b", 0.75, 0.25, 0.5], ["As", "2c", 0.25, 0.25, 0.8717]], "relaxed_in": "r²SCAN", "starting_structure": "a measured one from the Crystallography Open Database"}, "values": {"unscreened_plasma_energy_of_free_electrons_eV": 3.95, "least_unscreened_plasma_energy_over_polarisations_eV": 3.2, "polarisation_of_plasmon_and_onset": "across c", "lowest_plasmon_eV": 17.26, "interband_onset_eV": null, "reflectance_percent": {"450 nm": 48, "550 nm": 50, "633 nm": 48, "650 nm": 48}, "permittivity_at_633_nm": {"ε1": 2.6, "ε2": 17}, "interband_ε2": {"0.5 eV": 58, "0.75 eV": 50, "1 eV": 32, "1.25 eV": 21, "1.5 eV": 16, "2 eV": 17, "3 eV": 11, "5 eV": 8.2}, "colour_CIELAB": {"L*": 76, "a*": -2, "b*": 1, "C*": 2}, "sunlight_absorbed_by_an_opaque_piece_percent": 45, "daylight_through_a_10_nm_film_percent": 26, "width_of_hyperbolic_range_eV": 0.0, "absorption_of_a_small_sphere_in_water_um2_per_um3": {"400 to 700 nm": 17, "700 to 1350 nm": 7.0}, "mean_interband_ε2_from_800_to_2500_nm": 34}, "ground_state": {"method": "r²SCAN", "program": "our DFT code", "energy_above_hull_meV_per_atom": 0, "magnetic_order_without_4f_moments": "none"}, "notes_on_the_results": {"notes": ["The free electrons' plasma energy is 3.95 eV (4.3 across c and 3.2 along c). The plasmon is given for light polarised across c, where the crystal conducts best. That polarisation's ε₁ first rises through zero at 1.53 eV, but with an ε₂ of 18 that is too damped to count as a plasmon. The lowest zero that is sharp, or has little loss, is the plasmon at 17.26 eV.", "Up to 8 eV, the mean ε₂ of the transitions between bands has local peaks of 12 at 4.4 eV and 10 at 6.4 eV. For light polarised across c, the ε₂ of the transitions between bands is already over 1 at 0.3 eV, the lowest energy that is looked at, so no onset is given. A clear window, in which it stays under 1 just above the plasmon, is looked for only where the plasmon lies under 5 eV.", "At 633 nm, depending on the polarisation, it reflects 51% across c and 42% along c, a contrast of 10 points by the unrounded values.", "The absorption of a small sphere of it in water has no strong, clear peak between 0.5 and 5 eV, but rises to 58 μm² per μm³ by 5 eV. The sphere's plasmon needs ε₁ near −3.5 and a small ε₂.", "From 2.20 eV to 3.17 eV, ε₁ is negative for one polarisation and positive for another, and that is the widest of several such stretches. But to count as hyperbolic it has to be larger in size than ε₂ in both, and no such range is 0.05 eV wide. Within that stretch it comes nearest at 2.86 eV, where ε is −1.9 + 12i across c and 2.2 + 14i along c.", "The remaining notes are on the crystal's structure and ground state.", "Learned potentials relaxed some other structures of this formula and put them higher, and DFT didn't calculate them, so one may still be lower."]}, "run_times": {"this_property": ["Our DFT code, r²SCAN single point with independent-particle optics (10 atoms, 384 k-points, 80 empty bands): 25 min on 4 vCPUs (AMD EPYC)."]}}